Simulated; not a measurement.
{"formula": "Ni2RhZn2", "space_group": "C2/m", "property": "relaxed structure and formation energy", "method": {"name": "r²SCAN", "program": "dft", "known_error": "On alloys and other crystals with few anions or none in our tests, it missed measured formation enthalpies by 0.05 eV per atom and volumes by 1.5% on average. Its competing phases and elements may have used any of our builds. Put on one zero, their energies agreed within 0.13 meV per atom in nine of ten, but about one magnetic run in fifty ended in another state."}, "notes": ["A learned potential took the relaxation's first steps, and DFT finished it. No distortion of lower symmetry was looked for, except any that an order of spins or orbitals brings, so the crystal may be unstable against one.", "The hull is built from a list of measured and predicted phases of these elements, in the same method. Most of those were relaxed by a learned potential and then loosely by DFT, which in a few left the potential's cell as it was.", "In our tests the cohesive energies of 22 transition metals missed by 0.4 eV per atom on average, and a compound carries its elements' errors in proportion.", "The states at the Fermi level are averaged over about 0.1 eV.", "The formation energy is relative to ferromagnetic fcc Ni, fcc Rh and hcp Zn.", "Our list of phases has no other structure of this formula, so none was compared."], "structure": {"cell": {"a": 8.048, "b": 3.699, "c": 5.724, "beta": 134.48}, "sites": [["Ni", "4i", 0.1958, 0, 0.5934], ["Rh", "2a", 0, 0, 0], ["Zn", "4i", 0.4086, 0, 0.2078]], "relaxed_in": "r²SCAN", "before_relaxation": {"source": "a calculated one from the Alexandria database", "space_group": "C2/m", "cell": {"a": 8.161, "b": 3.741, "c": 5.8, "beta": 134.24}, "sites": [["Ni", "4i", 0.1966, 0, 0.5938], ["Rh", "2a", 0, 0, 0], ["Zn", "4i", 0.4084, 0, 0.2078]]}}, "values": {"formation_energy_eV_per_atom": -0.179, "energy_above_hull_meV_per_atom": 117, "cohesive_energy_eV_per_atom": 3.72, "band_gap_eV": 0.0, "states_at_fermi_level_per_eV_per_atom": 0.71, "unenhanced_sommerfeld_coefficient_mJ_per_K2_per_mol_of_atoms": 1.67, "density_g_per_cm3": 9.59, "volume_Å3_per_atom": 12.16, "magnetic_order": "none", "dimensions_of_bonding": 3, "is_polar": false, "nearest_neighbours_Å": {"Ni–Zn": 2.52, "Ni–Rh": 2.55}, "neighbours": {"Ni": "6 Zn at 2.52 to 2.62 Å, 3 Ni (1 at 2.52 and 2 at 2.57 Å) and 3 Rh (1 at 2.55 and 2 at 2.62 Å) [cuboctahedron]", "Rh": "6 Ni (2 at 2.55 and 4 at 2.62 Å) and 6 Zn (4 at 2.57 and 2 at 2.60 Å) [cuboctahedron]", "Zn": "6 Ni at 2.52 to 2.62 Å, 3 Zn (1 at 2.54 and 2 at 2.66 Å) and 3 Rh (2 at 2.57 and 1 at 2.60 Å) [cuboctahedron]"}, "shortest_distances_of_other_pairs_Å": {"Rh–Rh": 3.7}, "lowest_mixture_of_other_formulas": [{"formula": "NiRhZn2", "space_group": "Fm-3m", "share_of_atoms": 0.8, "formation_energy_eV_per_atom": -0.37, "structure_is_from": "the Materials Project"}, {"formula": "Ni", "share_of_atoms": 0.2}], "energy_above_that_mixture_meV_per_atom": 117}, "notes_on_the_results": {"notes": ["Weak moments appear on a coarse mesh of k-points, but not on the finest."]}, "run_times": {"relaxation_and_ground_state": ["The learned potential PET-OMat, first guess at the structure, which DFT may not use (5 atoms): 8 s on 4 vCPUs (Intel Xeon).", "r²SCAN single point, 6 runs (5 atoms): from 11 s (500 k-points, light settings) to 38 s (500 k-points, spin-polarised, light settings) on 4 vCPUs (Intel Xeon), summing to 2.5 min.", "r²SCAN single point, 6 runs (spin-polarised): from 6 s (10 atoms, 250 k-points, light settings) to 26 s (5 atoms, 1,440 k-points) on 16 vCPUs, summing to 95 s.", "r²SCAN relaxation, 3 runs (5 atoms): from 7 s (1,440 k-points, 4 steps) to 23 s (640 k-points, spin-polarised, 6 steps) on 16 vCPUs, summing to 41 s.", "r²SCAN single point with band energies (5 atoms, 768 k-points, bands at 933 k-points): 7 s on 16 vCPUs (AMD EPYC).", "Together these used 49 vCPU-minutes."]}}